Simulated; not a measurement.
{"material": "amorphous Sb₄₅Te₅₅", "nominal_atomic_percent": {"Sb": 45.0, "Te": 55.0}, "how_its_cells_were_made": "A learned potential (a NEP) cooled 6 melts of about 100 atoms (starting temperature 1200 K) at 0.7 to 6.3 K/ps, under 0.3 GPa, and another, PET-MAD, annealed them. VASP, in r²SCAN+rVV10 without spin, then relaxed each glass's atoms and volume at 0 K. The melts were cooled under a load, which was chosen to bring six trial glasses near their measured densities. So fast a quench leaves more disorder than a real glass has, and the composition may really crystallise or unmix.", "cell": "Number 5 of 6. One cell's values scatter about the glass's.", "atoms_in_the_cell": {"Sb": 44, "Te": 54}, "structure": {"method": "A learned potential's quench, last relaxed in r²SCAN+rVV10 by our DFT code.", "cubic_cell_side_angstrom": 15.127, "positions_angstrom": {"Sb": [[11.97, 8.31, 7.11], [0.57, 12.89, 6.23], [5.7, 12.59, 5.19], [6.4, 14.94, 2.58], [3.49, 2.21, 9.62], [12.59, 4.59, 13.05], [4.74, 8.59, 6.72], [0.13, 4.84, 14.27], [7.45, 13.34, 13.48], [5.0, 8.28, 2.88], [10.6, 13.56, 10.85], [1.42, 2.36, 13.41], [9.3, 4.65, 11.13], [3.81, 13.48, 9.67], [7.4, 11.11, 9.23], [7.69, 10.43, 13.3], [12.01, 8.84, 4.3], [0.64, 6.83, 7.82], [6.43, 4.2, 7.45], [14.17, 0.59, 9.06], [8.87, 1.45, 8.69], [12.03, 4.45, 8.56], [2.38, 1.04, 4.37], [12.73, 8.25, 11.33], [8.19, 4.11, 14.25], [11.82, 3.08, 3.99], [11.69, 7.24, 13.9], [14.21, 7.98, 0.07], [4.16, 13.62, 1.22], [7.02, 7.67, 0.79], [0.25, 3.9, 2.13], [5.62, 1.7, 12.66], [3.23, 5.03, 4.86], [13.63, 13.65, 14.66], [10.86, 5.32, 2.36], [5.32, 7.98, 10.79], [0.37, 11.54, 2.28], [2.97, 10.24, 14.37], [10.54, 14.61, 2.03], [0.18, 14.23, 11.32], [11.72, 14.92, 6.06], [9.95, 10.88, 4.73], [1.58, 6.6, 12.25], [4.52, 3.27, 1.39]], "Te": [[11.92, 12.92, 3.99], [2.94, 8.46, 9.32], [2.26, 1.32, 1.46], [14.9, 14.71, 4.24], [5.31, 10.86, 11.22], [10.5, 6.68, 9.48], [9.88, 6.95, 4.75], [9.52, 1.38, 3.85], [1.84, 9.23, 1.63], [10.39, 10.79, 7.49], [8.36, 6.64, 12.93], [0.91, 2.97, 10.62], [6.61, 4.66, 10.23], [7.58, 14.06, 10.7], [9.76, 3.54, 6.93], [13.13, 10.45, 1.04], [11.66, 1.15, 10.36], [13.24, 1.92, 1.83], [6.86, 1.36, 0.22], [7.39, 5.04, 1.71], [13.36, 5.69, 6.38], [10.8, 3.28, 15.09], [5.98, 6.43, 4.84], [13.27, 12.4, 12.07], [6.61, 9.91, 4.67], [9.42, 8.76, 1.81], [6.26, 1.41, 7.42], [0.27, 9.09, 12.61], [14.41, 9.29, 8.31], [13.62, 6.22, 2.63], [5.13, 2.54, 4.09], [3.56, 14.96, 12.45], [14.16, 5.92, 10.64], [10.18, 10.32, 14.71], [1.47, 11.99, 9.98], [3.61, 4.58, 8.06], [10.16, 14.05, 13.59], [14.93, 10.48, 4.93], [5.43, 11.02, 0.62], [1.22, 12.98, 14.59], [9.45, 10.35, 11.05], [0.76, 3.27, 5.07], [4.19, 11.51, 7.31], [8.29, 12.9, 1.78], [3.99, 7.6, 13.77], [9.36, 14.1, 7.39], [3.29, 12.68, 3.75], [4.08, 3.97, 13.28], [7.09, 8.29, 8.41], [1.81, 7.56, 5.28], [2.36, 0.22, 7.93], [2.95, 5.71, 2.03], [13.28, 13.21, 7.81], [13.81, 1.03, 13.4]]}}, "density": {"method": "The volume that VASP's r²SCAN+rVV10 gave after the learned potential's quench.", "known_error": "It was about 4% under the measured density in 32 chalcogenide glasses and films.", "g_per_cm3": 5.88}, "thermal_conductivity": {"method": "Calculated by the harmonic theory of Allen and Feldman, in r²SCAN+rVV10 without spin, by our plane-wave PAW DFT code. That relaxed the cell's atoms again at its volume, to 0.003 eV/Å, and found its force constants by perturbation theory, at 300 eV and Γ. They were interpolated to 4×4×4 wavevectors, with the long-ranged forces of the Born charges. A mode's diffusivity sums its couplings to the others by the heat flux, and we gave that sum's delta function a Gaussian's standard deviation of 0.27 meV, which is four spacings of the lower half of the modes. The modes have Bose–Einstein statistics, and the structure is frozen at every temperature. Anharmonicity, the long free paths of sound waves, any electrons' heat and a film's interfaces are left out.", "known_error": "It usually reads low, and it failed its check on changes. For about 35 chalcogenide glasses and films at room temperature, it gave a median of about 0.75 of the measured value, and 0.6 to 1.15 for eight in ten. Most bulk selenides read about 0.7, as did Ge₂Sb₂Te₅, the best-measured film, while one laboratory's films and two Te-rich glasses mostly read high. It followed the changes among bulk Ge–Ga–Se glasses, but among like tellurides it did worse than assuming none. Other temperatures are unchecked, and many such glasses soften or crystallise below 600 K.", "at_300_k_w_per_m_k": 0.171, "along_x_y_and_z_at_300_k_w_per_m_k": [0.184, 0.165, 0.164], "by_temperature_w_per_m_k": {"100 K": 0.16, "150 K": 0.167, "200 K": 0.169, "250 K": 0.17, "300 K": 0.171, "400 K": 0.172, "500 K": 0.172, "600 K": 0.172}}, "dielectric_response": {"method": "Perturbation theory in r²SCAN+rVV10 by our DFT code, on one shifted k-point, with the ions' part from the harmonic modes at Γ. One soft mode can dominate that part in a cell.", "known_error": "These weren't checked against measurements, and defect levels in a quenched cell's gap can inflate them. In 99 chalcogenide cells the electronic constant was a median 6% above that of a method in VASP, and the static one 9%. In this cell, the program warned that the k-points may be too few for this response.", "electronic_dielectric_constant": 22.8, "static_dielectric_constant": 58.5, "mean_born_charges_e": {"Sb": 3.03, "Te": -2.47}}, "notes_on_the_results": {"remarks": ["4 of the 6 melts showed Bragg peaks at first, and ended amorphous only when cooled again, faster."]}, "run_times": ["r²SCAN+rVV10 relaxation, perturbation theory with a field and Allen–Feldman sums in our DFT code (98 atoms): 3,043 s on 16 vCPUs (AMD EPYC)."]}